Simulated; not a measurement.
{"formula": "Y2Co3NiGe4", "space_group": "P-4m2", "property": "orbital make-up of the electronic states", "method": {"name": "r²SCAN, with Löwdin's projections of the states", "program": "our DFT code", "known_error": "In our tests on 61 crystals, our DFT code and VASP agreed within 0.05 eV on a centre and 1 point on a share nine times in ten, but another choice of orbitals often changes a share by 10 to 60% of itself, and typically moves a centre by 0.1 eV, or by 0.3 for an early metal's d and 0.7 for a metal's p."}, "notes": ["Our DFT code projects the states on free atoms' orbitals, made orthogonal by Löwdin's method, and our own script averages over energy, so counts and shares are approximate.", "A shell's centre is the mean energy of the middle 80% of its filled states, over all its element's atoms, and its marks are the means around their 10% and 90% points. Its count includes its share of the bonds, so a formally empty shell has one too.", "Energies are from the Fermi level, and states are counted down to −12 eV, or −17 for Y 4d, Ge 4s and Ge 4p. A shell may have gaps between its marks, so its centre is a mean and needn't be a level. Weight in a distant band can pull a mark far out, and the centre too.", "Densities of states are of both spins, and are converged to about 5%, except beside narrow peaks and in dips. Those at the Fermi level are averaged over about 0.1 eV, so beside a steep edge they take in its tail.", "The rest of the states lies in shells that aren't named, such as most elements' outer s, or in no orbital, as between the atoms. Most metals' empty p shells aren't projected on, so their neighbours' counts and shares take in part of that weight.", "The d shell of Y is wide enough to take in part of the neighbours' states, so its weight in the filled states and at the Fermi level can be too high.", "The remaining notes are on the crystal's structure and ground state.", "r²SCAN puts the magnetic metals Cr, Fe and Co too low in energy beside many of their compounds, so one that has been made can seem unstable, most of all where that element is among its competing phases.", "r²SCAN can give a metal moments that are too large, or that the real one lacks, and can choose the wrong order."], "values": {"filled_shells": {"Y 4d": {"electrons_per_atom": 2.1, "centre_eV": -2.8, "lower_mark_eV": -8.3, "upper_mark_eV": -0.3}, "Co 3d": {"electrons_per_atom": 8.0, "centre_eV": -1.65, "lower_mark_eV": -3.5, "upper_mark_eV": -0.5}, "Ni 3d": {"electrons_per_atom": 8.9, "centre_eV": -2.05, "lower_mark_eV": -3.5, "upper_mark_eV": -1.0}, "Ge 4s": {"electrons_per_atom": 1.4, "centre_eV": -9.17, "lower_mark_eV": -11.1, "upper_mark_eV": -4.9}, "Ge 4p": {"electrons_per_atom": 3.0, "centre_eV": -3.5, "lower_mark_eV": -6.3, "upper_mark_eV": -1.0}}, "states_at_the_fermi_level_per_eV_per_atom": 0.64, "mean_states_per_eV_per_atom_in_ranges_from_the_fermi_level": {"−1.5 to 0 eV": 1.3, "−0.3 to 0 eV": 0.72, "0 to 0.3 eV": 0.53, "0 to 1.5 eV": 0.45}, "shares_at_the_fermi_level_percent": {"Co 3d": 46, "Ge 4p": 20, "Y 4d": 19, "Ni 3d": 6, "Ge 4s": 3, "the rest": 7}, "states_at_the_fermi_level_per_eV_per_atom_of_its_element": {"Y 4d": 0.62, "Co 3d": 0.98, "Ni 3d": 0.39, "Ge 4s": 0.042, "Ge 4p": 0.32}}, "structure": {"cell": {"a": 4.067, "c": 9.474}, "sites": [["Y", "2g", 0, 0.5, 0.2496], ["Co", "1a", 0, 0, 0], ["Co", "2g", 0, 0.5, 0.6245], ["Ni", "1b", 0.5, 0.5, 0], ["Ge", "1c", 0.5, 0.5, 0.5], ["Ge", "1d", 0, 0, 0.5], ["Ge", "2g", 0, 0.5, 0.8685]], "relaxed_in": "r²SCAN", "starting_structure": "a calculated one from the Alexandria database"}, "ground_state": {"method": "r²SCAN", "program": "our DFT code", "energy_above_hull_meV_per_atom": 59, "magnetic_order": "antiferromagnetic"}, "notes_on_the_results": {"notes": ["Within 1.5 eV of the Fermi level the density of states, per eV and atom and averaged over about 0.1 eV, is highest (2.54) at −1.30 eV. It stays above half of that from −1.98 to −0.98 eV, which reaches beyond those 1.5 eV. Within 1.5 eV of the Fermi level it is lowest (0.34) at +1.10 eV."]}, "run_times": {"this_property": ["Our DFT code, r²SCAN single point with density of states (20 atoms, 243 k-points, 1,024-point k-mesh for the density of states, spin-polarised): 2.3 min on 16 vCPUs (AMD EPYC)."]}}